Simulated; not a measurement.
{"formula": "BaLaCrO4", "space_group": "I4mm", "property": "electric field gradients and quadrupole couplings", "method": {"name": "r²SCAN+U (U = 1 eV on Cr)", "program": "dft", "known_error": "In our tests on 74 crystals, none a known magnet or with a U, 83 quadrupole couplings lay typically 10% from the measured ones, but small ones can be far off, and in four salts with nearly degenerate d orbitals Fe's Mössbauer splittings were mostly 1.6 to 3 times too large."}, "notes": ["The gradients are for atoms at rest. Vzz is the tensor's principal value of largest size. A coupling is the size of eQVzz/h, for the isotope's tabulated quadrupole moment Q (Stone, IAEA, INDC(NDS)-0833, 2021). A site's number counts its element's sites in the structure's order.", "The gradients are those of the magnetic state, whose order, uneven filling of the orbitals or slight distortion can give a site a gradient or an asymmetry that the structure's symmetry forbids. Where it makes a site's atoms differ, the largest is given. An NQR line leaves out the hyperfine field of that order, which would split it.", "The remaining notes are on the crystal's structure and ground state.", "In our tests on oxides, the gap in r²SCAN with a U missed measured ones by 0.5 eV on average, and was about as often too wide as too narrow.", "r²SCAN+U can choose the wrong magnetic order, or give one to a crystal that really has none."], "structure": {"cell": {"a": 3.934, "c": 12.773}, "sites": [["Ba", "2a", 0, 0, 0], ["La", "2a", 0, 0, 0.2829], ["Cr", "2a", 0, 0, 0.645], ["O", "2a", 0, 0, 0.4738], ["O", "2a", 0, 0, 0.8008], ["O", "4b", 0, 0.5, 0.1547]], "relaxed_in": "r²SCAN+U (U = 1 eV on Cr)", "starting_structure": "a calculated one from the Alexandria database"}, "values": {"sites": {"Ba": {"Vzz_1e21_V_per_m2": -3.69, "asymmetry": 0.01, "isotope": "137Ba", "quadrupole_coupling_size_MHz": 21.0, "highest_NQR_line_MHz": 10.5}, "La": {"Vzz_1e21_V_per_m2": -11.2, "asymmetry": 0.0, "Vzz_axis": "along c (towards a neighbouring O)", "isotope": "139La", "quadrupole_coupling_size_MHz": 55.7, "highest_NQR_line_MHz": 11.9}, "Cr": {"Vzz_1e21_V_per_m2": 2.28, "asymmetry": 0.0, "isotope": "53Cr", "quadrupole_coupling_size_MHz": 8.28, "highest_NQR_line_MHz": 4.14}, "O1": {"Vzz_1e21_V_per_m2": 3.5, "asymmetry": 0.0, "isotope": "17O", "quadrupole_coupling_size_MHz": 2.17, "highest_NQR_line_MHz": 0.65}, "O2": {"Vzz_1e21_V_per_m2": 1.17, "asymmetry": 0.0, "isotope": "17O", "quadrupole_coupling_size_MHz": 0.726, "highest_NQR_line_MHz": 0.218}, "O3": {"Vzz_1e21_V_per_m2": 5.08, "asymmetry": 0.06, "isotope": "17O", "quadrupole_coupling_size_MHz": 3.14, "highest_NQR_line_MHz": 0.943}}}, "ground_state": {"method": "r²SCAN+U", "program": "dft", "energy_above_hull_meV_per_atom": 6, "magnetic_order": "antiferromagnetic"}, "run_times": {"this_property": ["r²SCAN+U single point with electric field gradients (14 atoms, 200 k-points, spin-polarised): 19 s on 16 vCPUs (AMD EPYC)."]}}